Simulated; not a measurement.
{"material": "amorphous Sb₂₈Ge₁₀Se₅₂S₁₀", "nominal_atomic_percent": {"Ge": 10.0, "S": 10.0, "Sb": 28.0, "Se": 52.0}, "how_its_cells_were_made": "A learned potential (a NEP) cooled 6 melts of about 100 atoms (starting temperature 1200 K) at 0.7 K/ps, under 0.3 GPa, and another, PET-MAD, annealed them. VASP, in r²SCAN+rVV10 without spin, then relaxed each glass's atoms and volume at 0 K. The melts were cooled under a load, which was chosen to bring six trial glasses near their measured densities. So fast a quench leaves more disorder than a real glass has, and the composition may really crystallise or unmix.", "cell": "Number 6 of 6. One cell's values scatter about the glass's.", "atoms_in_the_cell": {"Ge": 10, "S": 10, "Sb": 28, "Se": 52}, "structure": {"method": "A learned potential's quench, last relaxed in r²SCAN+rVV10 by our DFT code.", "cubic_cell_side_angstrom": 14.471, "positions_angstrom": {"Ge": [[11.18, 8.7, 6.17], [4.94, 11.36, 1.75], [10.39, 6.39, 13.12], [12.57, 5.47, 5.81], [8.36, 11.99, 1.79], [4.06, 2.91, 12.09], [4.5, 8.22, 3.72], [0.42, 10.51, 12.28], [5.92, 2.12, 5.65], [12.25, 3.05, 8.28]], "S": [[5.62, 12.41, 3.59], [13.37, 5.42, 3.76], [7.14, 0.64, 4.61], [0.91, 5.31, 10.18], [9.11, 4.68, 12.44], [0.15, 11.39, 7.35], [13.73, 3.85, 6.78], [2.75, 0.56, 3.35], [9.57, 10.96, 9.98], [4.88, 3.58, 4.28]], "Sb": [[4.51, 4.25, 0.66], [14.33, 13.68, 3.46], [5.65, 0.13, 2.45], [1.64, 2.21, 4.7], [13.68, 7.93, 3.52], [6.74, 9.53, 11.82], [8.07, 6.31, 10.64], [3.86, 12.34, 11.57], [4.42, 7.34, 6.92], [11.36, 3.31, 11.51], [11.38, 14.21, 0.88], [12.02, 10.82, 9.4], [1.61, 13.37, 7.52], [7.7, 1.7, 12.45], [1.5, 10.34, 5.59], [9.52, 2.57, 5.46], [11.27, 11.45, 3.66], [1.91, 3.41, 8.98], [2.96, 6.71, 10.29], [13.35, 4.34, 0.5], [13.21, 13.79, 11.71], [8.36, 10.29, 7.87], [9.25, 13.92, 9.91], [5.65, 0.12, 9.1], [6.64, 5.33, 4.29], [1.51, 1.63, 1.05], [1.32, 8.14, 14.47], [10.21, 5.23, 2.39]], "Se": [[6.91, 10.29, 0.91], [13.15, 7.56, 6.89], [3.27, 9.75, 2.4], [8.71, 11.7, 4.11], [4.63, 1.78, 14.11], [14.32, 2.54, 13.5], [2.59, 1.59, 10.83], [7.96, 3.91, 2.58], [11.15, 11.04, 6.6], [12.58, 11.18, 12.21], [13.51, 2.12, 10.04], [14.13, 2.12, 2.87], [9.08, 2.14, 10.25], [0.08, 0.55, 6.14], [3.02, 12.42, 5.6], [11.74, 14.01, 3.91], [10.91, 1.36, 7.34], [13.82, 13.43, 0.69], [9.32, 7.93, 7.39], [10.24, 5.11, 5.98], [5.49, 9.36, 5.54], [5.87, 6.91, 2.32], [7.25, 13.7, 11.65], [9.71, 7.23, 0.71], [4.14, 4.79, 8.84], [10.91, 14.46, 12.67], [2.27, 4.05, 1.91], [10.56, 11.59, 0.88], [4.21, 9.84, 12.17], [12.56, 13.33, 9.19], [7.93, 14.18, 1.08], [4.08, 13.08, 0.49], [0.44, 8.17, 11.96], [14.38, 10.93, 3.58], [2.96, 6.77, 4.78], [10.96, 3.29, 0.85], [6.12, 3.17, 10.96], [11.07, 8.34, 3.81], [4.64, 12.18, 9.09], [6.36, 7.05, 12.46], [12.63, 5.64, 12.73], [3.14, 4.9, 12.97], [2.55, 8.43, 8.29], [11.22, 4.86, 9.4], [1.43, 11.86, 10.67], [7.76, 13.87, 7.75], [13.35, 7.93, 0.94], [9.98, 7.97, 11.41], [1.36, 10.73, 14.41], [6.67, 8.72, 9.3], [4.2, 1.25, 7.03], [7.5, 3.38, 6.91]]}}, "density": {"method": "The volume that VASP's r²SCAN+rVV10 gave after the learned potential's quench.", "known_error": "It was about 4% under the measured density in 32 chalcogenide glasses and films.", "g_per_cm3": 4.69}, "thermal_conductivity": {"method": "Calculated by the harmonic theory of Allen and Feldman, in r²SCAN+rVV10 without spin, by our plane-wave PAW DFT code. That relaxed the cell's atoms again at its volume, to 0.003 eV/Å, and found its force constants by perturbation theory, at 300 eV and Γ. They were interpolated to 4×4×4 wavevectors, with the long-ranged forces of the Born charges. A mode's diffusivity sums its couplings to the others by the heat flux, and we gave that sum's delta function a Gaussian's standard deviation of 0.38 meV, which is four spacings of the lower half of the modes. The modes have Bose–Einstein statistics, and the structure is frozen at every temperature. Anharmonicity, the long free paths of sound waves, any electrons' heat and a film's interfaces are left out.", "known_error": "It usually reads low, and it failed its check on changes. For about 35 chalcogenide glasses and films at room temperature, it gave a median of about 0.75 of the measured value, and 0.6 to 1.15 for eight in ten. Most bulk selenides read about 0.7, as did Ge₂Sb₂Te₅, the best-measured film, while one laboratory's films and two Te-rich glasses mostly read high. It followed the changes among bulk Ge–Ga–Se glasses, but among like tellurides it did worse than assuming none. Other temperatures are unchecked, and many such glasses soften or crystallise below 600 K.", "cautions": ["Some of these results are doubtful; see the notes after them."], "at_300_k_w_per_m_k": 0.165, "along_x_y_and_z_at_300_k_w_per_m_k": [0.156, 0.163, 0.177], "by_temperature_w_per_m_k": {"100 K": 0.148, "150 K": 0.158, "200 K": 0.162, "250 K": 0.164, "300 K": 0.165, "400 K": 0.167, "500 K": 0.167, "600 K": 0.168}, "notes_on_the_results": {"cautions": ["In this cell, some interpolated modes away from Γ are imaginary, and are left out."]}}, "dielectric_response": {"method": "Perturbation theory in r²SCAN+rVV10 by our DFT code, on one shifted k-point, with the ions' part from the harmonic modes at Γ. One soft mode can dominate that part in a cell.", "known_error": "These weren't checked against measurements, and defect levels in a quenched cell's gap can inflate them. In 99 chalcogenide cells the electronic constant was a median 6% above that of a method in VASP, and the static one 9%. In this cell, the program warned that the k-points may be too few for this response.", "electronic_dielectric_constant": 8.39, "static_dielectric_constant": 23.8, "mean_born_charges_e": {"Ge": 2.59, "S": -2.06, "Sb": 3.18, "Se": -1.82}}, "run_times": ["r²SCAN+rVV10 relaxation, perturbation theory with a field and Allen–Feldman sums in our DFT code (100 atoms): 879 s on 16 vCPUs (AMD EPYC)."]}